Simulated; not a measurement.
{"formula": "Y2Sb2O", "space_group": "C2/m", "property": "Mössbauer parameters", "of": {"nucleus": "121Sb"}, "method": {"name": "r²SCAN+rVV10", "program": "dft", "known_error": "In our tests its isomer shifts missed 16 measured ones by 0.5 mm/s on average, and its quadrupole couplings missed 83 measured ones of various elements, three of them Sb's, by 10% in the median."}, "notes": ["The parameters are for atoms at rest. Velocities are for the γ ray of 37.13 keV. The coupling is eQVzz, for the ground level's tabulated quadrupole moment Q of −543 mb (Stone, IAEA, INDC(NDS)-0833, 2021). A site's number counts its element's sites in the structure's order.", "The isomer shift is against InSb, from the density at the nucleus by a straight line that is fitted to the measured shifts of 16 sites. In our tests that line put InSb itself at +0.47 mm/s, and not at zero. How well it ranks similar crystals hasn't been tested.", "Spin–orbit coupling is left out, which can move the gradients at and beside Sb. In our tests it moved some heavy elements' by next to nothing, and Bi's in Bi₂Se₃ by over half."], "structure": {"cell": {"a": 13.022, "b": 4.093, "c": 10.911, "beta": 122.6}, "sites": [["Y", "4i", 0.0267, 0, 0.1927], ["Y", "4i", 0.1986, 0, 0.5868], ["Sb", "4i", 0.3688, 0, 0.9381], ["Sb", "4i", 0.4539, 0, 0.346], ["O", "4i", 0.2097, 0, 0.3907]], "relaxed_in": "r²SCAN+rVV10", "starting_structure": "a calculated one from the Alexandria database"}, "values": {"sites": {"Sb1": {"isomer_shift_mm_per_s": -0.32, "quadrupole_coupling_mm_per_s": -17.05, "Vzz_1e21_V_per_m2": 38.9, "asymmetry": 0.0, "Vzz_axis": "towards a neighbouring Sb"}, "Sb2": {"isomer_shift_mm_per_s": 0.24, "quadrupole_coupling_mm_per_s": -17.83, "Vzz_1e21_V_per_m2": 40.7, "asymmetry": 0.12, "Vzz_axis": "towards a neighbouring Sb"}}, "mean_isomer_shift_mm_per_s": -0.04}, "ground_state": {"method": "r²SCAN+rVV10", "program": "dft", "energy_above_hull_meV_per_atom": 87, "magnetic_order": "none"}, "notes_on_the_results": {"notes": ["By Löwdin's projections, Sb1's valence shell holds 1.65 s and 3.63 p electrons, of which the p orbital along the axis of Vzz holds 0.94 electrons, and the two across it 1.34 each on average; Sb2's valence shell holds 1.60 s and 3.76 p electrons, of which the p orbital along the axis of Vzz holds 0.98 electrons, and the two across it 1.39 each on average. These counts move charge from anions to cations, so they compare only between sites with like neighbours, and to about 0.03 electron. In our tests such counts followed large changes of a gradient, but not always those of about 10%. In a few test crystals an s electron was worth about −19 mm/s of shift, and a p electron +1."]}, "run_times": {"this_property": ["r²SCAN+rVV10 single point with electric field gradients, 2 runs (10 atoms): 14 s (864 k-points) and 22 s (1,600 k-points) on 16 vCPUs (AMD EPYC).", "r²SCAN+rVV10 single point (10 atoms, 400 k-points): 31 s on 16 vCPUs (Intel Xeon).", "Together these used 18 vCPU-minutes."]}}